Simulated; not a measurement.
{"formula": "Cs4RbKBi2", "space_group": "P-6m2", "property": "relaxed structure and formation energy", "method": {"name": "r²SCAN+rVV10", "program": "dft"}, "notes": ["A learned potential took the relaxation's first steps, and DFT finished it. No distortion of lower symmetry was looked for, except any that an order of spins or orbitals brings, so the crystal may be unstable against one.", "The hull is built from a list of measured and predicted phases of these elements, in the same method. Most of those were relaxed by a learned potential and then loosely by DFT, which in a few left the potential's cell as it was.", "Without spin–orbit coupling, which lowers free atoms of Tl, Pb, Bi and Po, the cohesive energy is too high.", "A label such as Cs1 counts that element's sites, in the structure's order.", "The formation energy is relative to bcc Cs, bcc Rb, bcc K and rhombohedral Bi.", "Our list of phases has no other structure of this formula, so none was compared.", "Without spin–orbit coupling, the gap in r²SCAN+rVV10 of a compound of Pb, Bi or Po can be far wider than the real one, as it is in PbTe and Bi₂Te₃.", "With spin–orbit coupling a gap in r²SCAN+rVV10 is usually too narrow, so it needn't be nearer the real one than the gap without."], "caution": "Some of these results are doubtful; see the notes after them.", "values": {"formation_energy_eV_per_atom": -0.524, "energy_above_hull_meV_per_atom": 15, "cohesive_energy_eV_per_atom": 1.77, "band_gap_eV": 0.22, "gap_is_direct": false, "least_direct_gap_eV": 0.42, "density_g_per_cm3": 4.22, "volume_Å3_per_atom": 52.81, "magnetic_order": "none", "formation_energy_with_spin_orbit_eV_per_atom": -0.521, "band_gap_with_spin_orbit_eV": 0.0, "states_at_fermi_level_with_spin_orbit_per_eV_per_atom": null, "dimensions_of_bonding": 3, "is_polar": false, "nearest_neighbours_Å": {"K–Bi": 3.68, "Rb–Bi": 3.68, "Cs–Cs": 3.97}, "neighbours": {"Cs1": "4 Cs (1 at 3.97 and 3 at 4.20 Å), 4 Bi (1 at 4.00 and 3 at 4.19 Å) and 3 K at 4.19 Å", "Cs2": "4 Cs (1 at 3.97 and 3 at 4.20 Å), 4 Bi (1 at 4.00 and 3 at 4.18 Å) and 3 Rb at 4.18 Å", "Rb": "3 Bi at 3.68 Å and 6 Cs at 4.18 Å", "K": "3 Bi at 3.68 Å and 6 Cs at 4.19 Å", "Bi1": "3 Rb at 3.68 Å and 8 Cs (2 at 4.00 and 6 at 4.18 Å)", "Bi2": "3 K at 3.68 Å and 8 Cs (2 at 4.00 and 6 at 4.19 Å)"}, "lowest_mixture_of_other_formulas": [{"formula": "Cs3Bi", "space_group": "Fm-3m", "share_of_atoms": 0.5, "formation_energy_eV_per_atom": -0.538, "structure_is_from": "the Materials Project"}, {"formula": "CsK2Bi", "space_group": "Fm-3m", "share_of_atoms": 0.25, "formation_energy_eV_per_atom": -0.552, "structure_is_from": "the Materials Project"}, {"formula": "CsRb2Bi", "space_group": "Fm-3m", "share_of_atoms": 0.25, "formation_energy_eV_per_atom": -0.526, "structure_is_from": "the Materials Project"}], "energy_above_that_mixture_meV_per_atom": 15}, "structure": {"cell": {"a": 6.382, "c": 11.976}, "sites": [["Cs", "2g", 0, 0, 0.3342], ["Cs", "2h", "1/3", "2/3", 0.1656], ["Rb", "1e", "2/3", "1/3", 0], ["K", "1f", "2/3", "1/3", 0.5], ["Bi", "1a", 0, 0, 0], ["Bi", "1d", "1/3", "2/3", 0.5]], "relaxed_in": "r²SCAN+rVV10", "before_relaxation": {"source": "a calculated one from the Open Quantum Materials Database", "space_group": "P-6m2", "cell": {"a": 6.501, "c": 12.269}, "sites": [["Cs", "2g", 0, 0, 0.3346], ["Cs", "2h", "1/3", "2/3", 0.1673], ["Rb", "1e", "2/3", "1/3", 0], ["K", "1f", "2/3", "1/3", 0.5], ["Bi", "1a", 0, 0, 0], ["Bi", "1d", "1/3", "2/3", 0.5]]}}, "notes_on_the_results": {"notes": ["The values with spin–orbit coupling rest on a further run, with no atom moved. All the others leave it out. Its states at the Fermi level have no value with spin–orbit coupling, since the mesh of k-points doesn't resolve so few.", "With a gap as narrow as this crystal's, r²SCAN+rVV10 can put the wrong valley lowest, as it does in Ge.", "No moments survive from a start with parallel spins.", "The band gap is indirect, from M to Γ. The least direct gap lies at Γ.", "With spin–orbit coupling any gap is at most 0.04 eV."], "on_the_method": {"known_error": "On compounds with a large volume per atom in our tests, it missed measured formation enthalpies by 0.06 eV per atom and volumes by 1.7% on average. Its competing phases and elements may have used any of our builds. Put on one zero, their energies agreed within 0.13 meV per atom in nine of ten, but about one magnetic run in fifty ended in another state."}}, "run_times": {"relaxation_and_ground_state": ["The learned potential PET-MAD, first guess at the structure, which DFT may not use (8 atoms): 12 s on 4 vCPUs (AMD EPYC).", "r²SCAN+rVV10 single point, 4 runs (8 atoms): from 6 s (48 k-points, light settings) to 25 s (32 k-points, spin-polarised) on 4 vCPUs, summing to 45 s.", "r²SCAN+rVV10 relaxation, 2 runs (8 atoms): 10 s (75 k-points, 5 steps) and 17 s (144 k-points, 3 steps) on 16 vCPUs (Intel Xeon).", "r²SCAN+rVV10 single point with band energies (8 atoms, 75 k-points, bands at 56 k-points): 26 s on 16 vCPUs (Intel Xeon).", "r²SCAN+rVV10 single point with band energies (8 atoms, 75 k-points, bands at 18 k-points): 11 s on 4 vCPUs (AMD EPYC).", "r²SCAN+rVV10+SOC single point with band energies (8 atoms, 48 k-points, bands at 10 k-points): 17 s on 16 vCPUs (Intel Xeon).", "r²SCAN+rVV10+SOC single point with density of states (8 atoms, 75 k-points, 600-point k-mesh for the density of states): 89 s on 16 vCPUs (Intel Xeon).", "Together these used 47 vCPU-minutes."]}}